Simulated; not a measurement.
{"formula": "Rb4KCu3F12", "space_group": "I4/mmm", "property": "altermagnetism and spin splitting", "method": {"name": "r²SCAN", "program": "dft", "known_error": "Its classing of a given order agreed with a second analysis for all 137 antiferromagnets in our tests, so it is as sure as the calculated order and structure."}, "notes": ["In the calculated order, spins are opposed in all of the Cu2–Cu2 pairs at 4.19 Å and in none of the Cu1–Cu2 pairs at 4.26 Å. An element's sites are numbered as they come in the structure. The real crystal's pattern can be another.", "The remaining notes are on the crystal's structure and ground state.", "r²SCAN can choose the wrong magnetic order, or give one to a crystal that really has none."], "caution": "The crystal's structure or ground state is in some doubt; see the notes after the results.", "values": {"is_altermagnet": false, "largest_spin_moment_within_a_sphere_μB": 1.1}, "structure": {"cell": {"a": 8.517, "c": 8.387}, "sites": [["Rb", "8f", 0.25, 0.25, 0.25], ["K", "2a", 0, 0, 0], ["Cu", "2b", 0, 0, 0.5], ["Cu", "4c", 0, 0.5, 0], ["F", "4d", 0, 0.5, 0.25], ["F", "4e", 0, 0, 0.2812], ["F", "8i", 0.2864, 0, 0], ["F", "8j", 0.267, 0.5, 0]], "relaxed_in": "r²SCAN", "starting_structure": "a calculated one from the Alexandria database"}, "ground_state": {"method": "r²SCAN", "program": "dft", "energy_above_hull_meV_per_atom": 6, "magnetic_order": "antiferromagnetic"}, "notes_on_the_results": {"notes": ["It isn't an altermagnet, since a translation takes one spin's atoms to the other's, which makes the two spins' bands the same at every k-point. None of the orders that were searched is one.", "The remaining notes are on the crystal's structure and ground state.", "The crystal's relaxation began in space group Im-3m with 20 atoms in the primitive cell, and didn't keep that symmetry.", "Against the structure on which the magnetic orders were first compared, the lowest one's relaxation shifts atoms by up to 0.14 Å.", "Without a U, the gap in r²SCAN of a compound with moments on an open d shell can be several times too narrow."]}}